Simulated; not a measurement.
{"formula": "La2Fe4Sb5", "space_group": "Cm", "property": "Mössbauer parameters", "of": {"nucleus": "121Sb"}, "method": {"name": "r²SCAN", "program": "dft", "known_error": "In our tests its isomer shifts missed 16 measured ones by 0.5 mm/s on average, and its quadrupole couplings missed 83 measured ones of various elements, three of them Sb's, by 10% in the median."}, "notes": ["The parameters are for atoms at rest. Velocities are for the γ ray of 37.13 keV. The coupling is eQVzz, for the ground level's tabulated quadrupole moment Q of −543 mb (Stone, IAEA, INDC(NDS)-0833, 2021). A site's number counts its element's sites in the structure's order.", "The hyperfine field rests on the calculated magnetic order, leaves out its orbital and dipolar parts, and isn't given as a value. At Sb in Pd₂MnSb it was 15% too large (Phys. Rev. C 13, OSTI 7362589).", "The isomer shift is against InSb, from the density at the nucleus by a straight line that is fitted to the measured shifts of 16 sites. In our tests that line put InSb itself at +0.47 mm/s, and not at zero. How well it ranks similar crystals hasn't been tested.", "Spin–orbit coupling is left out, which can move the gradients at and beside Sb. In our tests it moved some heavy elements' by next to nothing, and Bi's in Bi₂Se₃ by over half.", "The gradients are those of the magnetic state, whose order, uneven filling of the orbitals or slight distortion can give a site a gradient or an asymmetry that the structure's symmetry forbids.", "The remaining notes are on the crystal's structure and ground state.", "r²SCAN puts the magnetic metals Cr, Fe and Co too low in energy beside many of their compounds, so one that has been made can seem unstable, most of all where that element is among its competing phases.", "r²SCAN can give a metal moments that are too large, or that the real one lacks, and can choose the wrong order."], "structure": {"cell": {"a": 26.904, "b": 4.445, "c": 4.344, "beta": 99.09}, "sites": [["La", "2a", 0, 0, 0], ["La", "2a", 0.3063, 0, 0.3091], ["Fe", "2a", 0.105, 0, 0.6371], ["Fe", "2a", 0.6074, 0, 0.0883], ["Fe", "2a", 0.6558, 0, 0.6752], ["Fe", "2a", 0.7081, 0, 0.2095], ["Sb", "2a", 0.1619, 0, 0.1962], ["Sb", "2a", 0.4043, 0, 0.9043], ["Sb", "2a", 0.5469, 0, 0.5357], ["Sb", "2a", 0.7621, 0, 0.7649], ["Sb", "2a", 0.9032, 0, 0.4024]], "relaxed_in": "r²SCAN", "starting_structure": "a calculated one from the Alexandria database"}, "values": {"sites": {"Sb1": {"isomer_shift_mm_per_s": 1.79, "quadrupole_coupling_mm_per_s": -3.52, "Vzz_1e21_V_per_m2": 8.03, "asymmetry": 0.09, "Vzz_axis": "at 87° to its shortest bond (to Fe)", "contact_hyperfine_field_T": null}, "Sb2": {"isomer_shift_mm_per_s": -0.95, "quadrupole_coupling_mm_per_s": 16.7, "Vzz_1e21_V_per_m2": -38.1, "asymmetry": 0.05, "Vzz_axis": "at 89° to its shortest bond (to Sb)", "contact_hyperfine_field_T": null}, "Sb3": {"isomer_shift_mm_per_s": 1.57, "quadrupole_coupling_mm_per_s": -1.98, "Vzz_1e21_V_per_m2": 4.51, "asymmetry": 0.5, "Vzz_axis": "towards a neighbouring Fe", "contact_hyperfine_field_T": null}, "Sb4": {"isomer_shift_mm_per_s": 1.25, "quadrupole_coupling_mm_per_s": -2.54, "Vzz_1e21_V_per_m2": 5.8, "asymmetry": 0.3, "Vzz_axis": "towards a neighbouring Fe", "contact_hyperfine_field_T": null}, "Sb5": {"isomer_shift_mm_per_s": -1.1, "quadrupole_coupling_mm_per_s": 17.05, "Vzz_1e21_V_per_m2": -38.9, "asymmetry": 0.1, "Vzz_axis": "at 89° to its shortest bond (to Sb)", "contact_hyperfine_field_T": null}}, "mean_isomer_shift_mm_per_s": 0.51}, "ground_state": {"method": "r²SCAN", "program": "dft", "energy_above_hull_meV_per_atom": 97, "magnetic_order": "antiferromagnetic"}, "notes_on_the_results": {"notes": ["At Sb1 the calculation gives a contact hyperfine field of size 8.0 T.", "At Sb2 the calculation gives a contact hyperfine field of size 0.7 T.", "At Sb3 the calculation gives a contact hyperfine field of size 4.5 T.", "At Sb4 the calculation gives a contact hyperfine field of size 2.9 T.", "At Sb5 the calculation gives a contact hyperfine field of size 0.2 T.", "By Löwdin's projections, Sb1's valence shell holds 1.64 s and 3.88 p electrons, of which the p orbital along the axis of Vzz holds 1.27 electrons, and the two across it 1.30 each on average; Sb2's valence shell holds 1.66 s and 3.41 p electrons, of which the p orbital along the axis of Vzz holds 1.39 electrons, and the two across it 1.01 each on average; Sb5's valence shell holds 1.66 s and 3.39 p electrons, of which the p orbital along the axis of Vzz holds 1.39 electrons, and the two across it 1.00 each on average. These counts move charge from anions to cations, so they compare only between sites with like neighbours, and to about 0.03 electron. In our tests such counts followed large changes of a gradient, but not always those of about 10%. In a few test crystals an s electron was worth about −19 mm/s of shift, and a p electron +1.", "The remaining notes are on the crystal's structure and ground state.", "The crystal's relaxation began in space group Imm2 with 11 atoms in the primitive cell, and didn't keep that symmetry."]}, "run_times": {"this_property": ["r²SCAN single point with electric field gradients, 2 runs (22 atoms, spin-polarised): 2.1 min (192 k-points) and 5.2 min (392 k-points) on 16 vCPUs (AMD EPYC).", "r²SCAN single point (22 atoms, 196 k-points, spin-polarised): 2.6 min on 16 vCPUs (AMD EPYC).", "Together these used 2.7 vCPU-hours."]}}